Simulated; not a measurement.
{"formula": "MgCN2", "space_group": "P6_3/mmc", "property": "point defect", "of": {"defect": "Li on Mg's site"}, "method": {"name": "DD-RSH-CAM supercell at one k-point, with the atoms held where r²SCAN left them after a search in PBEsol, and corrected for its size", "program": "VASP 6.6.1, with our DFT code for the band gap and the permittivities, and pydefect 0.10.1 for the correction", "known_error": "Four deep acceptors' levels were 0.4 to 1.2 eV deeper than measured."}, "notes": ["Charges from +1 to −1 were calculated, in a supercell of 72 atoms whose images lie 9.8 Å apart. There, at one mean-value k-point, away from Γ, VASP relaxed seven defect structures with PBEsol, and then, with r²SCAN, the best at each charge that the defect held. A relaxation stops, often at its first step in the second functional, once it is predicted to gain under 4 meV more in the first or 8 meV in the second, and that gain is counted. One that runs out of steps may have up to 50 meV left. The size correction (after Kumagai and Oba) uses a static permittivity of 6.0 to 12.1 by axis.", "Only the nearest neighbours are listed, so longer bonds may be left out.", "The remaining notes are on the crystal's structure and ground state.", "The gap in r²SCAN is typically 20 to 30% too narrow, by our tests."], "caution": "Some of these results are doubtful; see the notes after them.", "values": {"host_band_gap_eV": 6.61, "stable_charges": [0, -1], "further_charges_may_be_stable": true, "transition_levels": [{"charges": "0/-1", "above_valence_band_eV": 1.2, "below_conduction_band_eV": 5.41}]}, "structure": {"cell": {"a": 3.263, "c": 9.421}, "sites": [["Mg", "2a", 0, 0, 0], ["C", "2c", "1/3", "2/3", 0.25], ["N", "4f", "1/3", "2/3", 0.1202]], "relaxed_in": "r²SCAN", "starting_structure": "a calculated one from the Alexandria database"}, "ground_state": {"method": "r²SCAN", "program": "our DFT code", "energy_above_hull_meV_per_atom": 0, "magnetic_order": "none"}, "notes_on_the_results": {"notes": ["VASP then ran DD-RSH-CAM on two of the defect's structures and on the perfect cell, with the atoms held. Those are the states that were stable in r²SCAN or might become so, and the hybrid hasn't tested any other charge. The valence-band top is the perfect cell's highest level, moved by r²SCAN's step from its k-point to the true top, and the gap of 6.6 eV is DD-RSH-CAM's by our DFT code. DD-RSH-CAM's share of exact exchange falls from 100% at short range to 31% at long range, which is the inverse of the crystal's electronic permittivity, and is half way between at 0.3 Å.", "As the Fermi level rises through the gap, the defect's charge goes from 0 to −1. (0/−1) lies 1.20 eV above the valence-band top and 5.41 eV below the conduction-band bottom. No positive state was found to be stable in the gap (but no starting structure put a second hole into the first one's distortion).", "Counting from the valence-band top, the study from r²SCAN's energies, in HSE06's gap of 5.0 eV, has (0/−1) at 1.01 eV. That puts (0/−1) 3.96 eV below HSE06's conduction-band bottom. That study's energy at a charge of 0 isn't plain r²SCAN's, whose self-interaction tends to spread a carrier. The trapped hole's energy is taken from its orbital, as calculated in the same structure without that carrier.", "At a charge of −1, it has 6 N at 2.28 Å, where Mg had 6 N at 2.20 Å. At a charge of 0, with one unpaired electron and 60% of the atoms' spin on two N, it has 6 N at 2.11 to 2.55 Å, where Mg had 6 N at 2.20 Å.", "With self-interaction taken out, the study in r²SCAN traps a hole 1.01 eV from the valence-band top, at a charge of 0. Methods can differ by half an eV or more on such a carrier, even on one structure.", "Another form of this crystal is 1 meV per atom lower, so this one may be unstable to a distortion that this supercell can't hold."]}, "run_times": {"this_property": ["Our DFT code, r²SCAN DFPT permittivity and Born charges with their ground state (8 atoms, 147 k-points, further k-points of its own for the field's response): 14 s on 4 vCPUs (AMD EPYC).", "Our DFT code, RPA@r²SCAN dielectric matrix at one q-point with its ground state (8 atoms, 9 k-points, 780 empty bands, 150 eV screening cutoff): 7 s on 4 vCPUs (AMD EPYC).", "Our DFT code, DD-RSH-CAM single point (8 atoms, 72 k-points): 10 s on 16 vCPUs (AMD EPYC).", "Our DFT code, r²SCAN single point (8 atoms, 147 k-points): 5 s on 4 vCPUs (AMD EPYC).", "Our DFT code, HSE06 single point (8 atoms, 72 k-points): 5 s on 16 vCPUs (Intel Xeon).", "Our DFT code, r²SCAN single point with band energies (8 atoms, 243 k-points, bands at 4 k-points): 3 s on 4 vCPUs (AMD EPYC).", "Our DFT code, r²SCAN DFPT Γ-point phonons, permittivity and Born charges with their ground state (8 atoms, 147 k-points, further k-points of its own for the field's response): 25 s on 4 vCPUs (AMD EPYC).", "pydefect, finite-size charge corrections, 10 runs: 2 to 5 s each on 4 vCPUs (AMD EPYC), summing to 31 s.", "Its runs, timed or not, include those on the perfect crystal, and the semilocal search for the defect's structures."]}}